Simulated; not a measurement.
{"formula": "Fr5AuO2Te", "space_group": "P4/mmm", "property": "Mössbauer parameters", "of": {"nucleus": "197Au"}, "method": {"name": "r²SCAN+rVV10", "program": "dft", "known_error": "Those of linear gold(I) were 11 to 38% too small, and those of square-planar gold(III) up to 1.9 mm/s off, most of all where the measured one is near zero."}, "notes": ["Spin–orbit coupling is left out, which can move the gradients at and beside Au and Te. In our tests it moved some heavy elements' by next to nothing, and Bi's in Bi₂Se₃ by over half.", "The line was fitted to shifts from −1.47 to +2.45 mm/s, so one outside that range may be further off.", "The remaining notes are on the crystal's structure and ground state.", "Nearly all the compounds of Fr from which the hull is built are copies of like elements' compounds, so a missing competing phase is likelier than usual.", "Without spin–orbit coupling, a narrow gap in r²SCAN+rVV10 of a compound of Sb, Te, Hg or Tl can be too wide as well as too narrow."], "values": {"sites": {"Au": {"isomer_shift_mm_per_s": null, "quadrupole_splitting_mm_per_s": -6.5, "Vzz_1e21_V_per_m2": -61.3, "asymmetry": 0, "Vzz_axis": "along c (towards a neighbouring O)"}}}, "structure": {"cell": {"a": 6.053, "c": 9.849}, "sites": [["Fr", "1a", 0, 0, 0], ["Fr", "4i", 0, 0.5, 0.2722], ["Au", "1b", 0, 0, 0.5], ["O", "2g", 0, 0, 0.2966], ["Te", "1c", 0.5, 0.5, 0]], "relaxed_in": "r²SCAN+rVV10", "starting_structure": "a guess, made by putting other elements into another crystal's structure, with its cell estimated from like compounds, by learned potentials and a fit to DFT's volumes"}, "ground_state": {"method": "r²SCAN+rVV10", "program": "dft", "energy_above_hull_meV_per_atom": 0, "magnetic_order": "none"}, "notes_on_the_results": {"notes": ["The parameters are for atoms at rest. Velocities are for the γ ray of 77.3 keV. The splitting has the sign of eQVzz, for the ground level's tabulated quadrupole moment Q of +547 mb (Stone, IAEA, INDC(NDS)-0833, 2021).", "At Au the isomer shift comes out as +4.50 mm/s.", "By Löwdin's projections in the DFT code, Au's d orbitals hold 9.51 electrons, and dxy + dx²−y² − (dxz + dyz)/2 − dz² is +0.45, with z along the axis of Vzz. These counts move charge from anions to cations, so they compare only between sites with like neighbours, and to about 0.03 electron. A positive imbalance makes Vzz more positive, but uneven p orbitals, which aren't counted, often outweigh it.", "The isomer shift is against a source in Pt, from the density at the nucleus by a straight line that is fitted to the measured shifts of 12 sites. It misses those by nearly a fifth of their range, so the shift isn't given as a value."]}, "run_times": {"this_property": ["r²SCAN+rVV10 single point with electric field gradients (9 atoms, 100 k-points): 30 s on 4 vCPUs (Intel Xeon).", "r²SCAN+rVV10 single point (9 atoms, 100 k-points): 51 s on 4 vCPUs (Intel Xeon).", "Together these used 5.4 vCPU-minutes."]}}